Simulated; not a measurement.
{"formula": "KAgTeBr6", "space_group": "P312", "property": "Bader charges", "method": {"name": "r²SCAN+rVV10, with Bader's analysis of the density", "program": "our DFT code", "known_error": "In our tests on over 100 crystals, our DFT code's and VASP's mean charges of an element differed by 0.01 e in the median, and by about 0.3 e at most, in perchlorates, where our DFT code's match a calculation with all the electrons."}, "notes": ["A Bader charge is not an oxidation state: in a salt it's usually smaller, and in an alloy it also counts how the atoms share the space.", "Our own script averages the atoms' charges, and gives any maximum of the density on a bond between two like atoms of a non-metal or metalloid to those atoms.", "The values leave out spin–orbit coupling.", "The remaining notes are on the crystal's structure and ground state.", "r²SCAN+rVV10 puts Cu's and Ag's filled d levels too high, so such a compound's gap is typically 1 to 2 eV too narrow, and can close.", "With spin–orbit coupling a gap in r²SCAN+rVV10 is usually too narrow, so it needn't be nearer the real one than the gap without."], "structure": {"cell": {"a": 7.235, "c": 6.789}, "sites": [["K", "1a", 0, 0, 0], ["Ag", "1d", "1/3", "2/3", 0.5], ["Te", "1f", "2/3", "1/3", 0.5], ["Br", "6l", 0.3753, 0.0126, 0.7328]], "relaxed_in": "r²SCAN+rVV10", "starting_structure": "a calculated one from the Alexandria database"}, "values": {"mean_charges_e": {"K": 0.85, "Ag": 0.54, "Te": 1.45, "Br": -0.48}, "mean_basin_volumes_Å3": {"K": 22.2, "Ag": 20.0, "Te": 19.9, "Br": 39.8}}, "ground_state": {"method": "r²SCAN+rVV10", "program": "our DFT code", "energy_above_hull_meV_per_atom": 47, "magnetic_order": "none"}, "notes_on_the_results": {"notes": ["The basins leave out 2% of the cell, where the density is under 0.001 electrons per bohr³.", "The remaining notes are on the crystal's structure and ground state.", "The crystal's relaxation began in space group C2 with 9 atoms in the primitive cell, and ended within 0.03 Å of the higher symmetry of space group P312."]}, "run_times": {"this_property": ["Our DFT code, r²SCAN+rVV10 single point with Bader charges (9 atoms, 120 k-points): 40 s on 4 vCPUs (Intel Xeon)."]}}